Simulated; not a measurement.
{"formula": "Bi2MgF12", "space_group": "P-1", "property": "Seebeck coefficient against doping and temperature", "of": {"carriers": "electrons"}, "method": {"name": "Boltzmann equation at a constant relaxation time, on r²SCAN's bands with spin–orbit coupling and without rVV10", "program": "The DFT code and BoltzTraP2 26.3.1", "known_error": "In our only tests with gaps over 1 eV in r²SCAN, on three oxides and TiCoSb, whose gaps reach 2.2 eV, it fell short of all 14 measured coefficients, typically by a third. Our checks add no k-points between the lines that a note describes, so a value can occasionally be off by several times what they show, above all where many bands cross near an edge, as in a supercell."}, "notes": ["Each mass is that of one parabolic band with as many electrons and the same conductivity or Seebeck coefficient.", "The values without an axis are for grains of all orientations side by side. In so low a symmetry the axes are the conductivity's principal ones, which are found anew at each doping and temperature.", "While one sign of carrier conducts, the coefficient depends on how the relaxation time changes with energy, and not on its length. The second set of values has scattering in proportion to the density of states, which in doped crystals missed measurements by more, nearly always falling short, and sometimes had the wrong sign.", "The highest power factor is sought among the dopings of 10¹⁷ to 10²¹ per cm³ that give the coefficient the carriers' own sign, and leave the Fermi level within 0.5 eV of the gap.", "Doping only moves the Fermi level in the static crystal's bands, which is crude at 10²¹ per cm³. Phonon drag and polarons are left out, and whether the crystal can be so doped or so heated isn't calculated.", "The remaining notes are on the crystal's structure and ground state.", "The gap of a halide in r²SCAN+rVV10 is typically 25 to 35% too narrow, by our tests."], "caution": "The crystal's structure or ground state is in some doubt; see the notes after the results.", "values": {"net_doping_per_cm3": [1e+18, 1e+19, 1e+20, 1e+21], "seebeck_coefficient_microvolt_per_K": {"300 K": [-488, -293, -120, -31], "600 K": [-581, -384, -196, -59], "900 K": [-636, -438, -245, -85]}, "seebeck_coefficient_with_scattering_by_density_of_states_microvolt_per_K": {"300 K": [-438, -244, -80, -4], "600 K": [-525, -328, -142, -11], "900 K": [-575, -377, -185, -26]}, "seebeck_coefficient_by_axis_microvolt_per_K": {"best conducting": {"300 K": [-488, -293, -121, -32], "600 K": [-582, -385, -197, -63], "900 K": [-638, -440, -248, -90]}, "second": {"300 K": [-488, -292, -120, -30], "600 K": [-580, -383, -195, -55], "900 K": [-634, -436, -243, -83]}, "third": {"300 K": [-487, -292, -120, -30], "600 K": [-580, -383, -195, -57], "900 K": [-634, -437, -244, -81]}}, "conductivity_over_relaxation_time_1e18_per_ohm_m_s": {"300 K": [0.028, 0.28, 2.6, 19], "600 K": [0.025, 0.25, 2.4, 18], "900 K": [0.022, 0.22, 2.1, 16]}, "conductivity_over_relaxation_time_by_axis_1e18_per_ohm_m_s": {"best conducting": {"300 K": [0.029, 0.29, 2.8, 20], "600 K": [0.027, 0.27, 2.6, 19], "900 K": [0.024, 0.24, 2.3, 17]}, "second": {"300 K": [0.028, 0.28, 2.6, 19], "600 K": [0.025, 0.25, 2.4, 17], "900 K": [0.022, 0.22, 2.1, 16]}, "third": {"300 K": [0.026, 0.26, 2.5, 17], "600 K": [0.024, 0.23, 2.3, 16], "900 K": [0.021, 0.21, 2.0, 14]}}, "fermi_level_above_the_conduction_band_bottom_eV": {"300 K": [-0.08, -0.02, 0.07, 0.31], "600 K": [-0.22, -0.1, 0.04, 0.29], "900 K": [-0.39, -0.21, -0.01, 0.27]}, "conductivity_mass_in_electron_masses": {"300 K": [1.0, 1.0, 1.1, 1.5], "600 K": [1.1, 1.1, 1.2, 1.6], "900 K": [1.3, 1.3, 1.3, 1.8]}, "seebeck_mass_in_electron_masses": {"300 K": [0.96, 0.96, 0.98, 1.0], "600 K": [0.98, 0.99, 1.0, 1.0], "900 K": [1.0, 1.0, 1.0, 0.99]}, "highest_power_factor_over_relaxation_time_1e10_W_per_m_K2_s": {"300 K": 3.8, "600 K": 9.9, "900 K": 16}, "doping_at_that_power_factor_per_cm3": {"300 K": 8e+19, "600 K": 2e+20, "900 K": 3e+20}, "seebeck_coefficient_at_that_power_factor_microvolt_per_K": {"300 K": -135, "600 K": -144, "900 K": -160}, "gap_of_these_bands_eV": 3.21}, "structure": {"cell": {"a": 4.993, "b": 5.431, "c": 8.578, "alpha": 74.06, "beta": 89.55, "gamma": 63.44}, "sites": [["Bi", "2i", 0.2657, 0.5171, 0.7271], ["Mg", "1a", 0, 0, 0], ["F", "2i", -0.0012, 0.7433, 0.8737], ["F", "2i", 0.0507, 0.2481, 0.4617], ["F", "2i", 0.0633, 0.2571, 0.8044], ["F", "2i", 0.4433, 0.7539, 0.0599], ["F", "2i", 0.4455, 0.7507, 0.3805], ["F", "2i", 0.4688, 0.759, 0.7126]], "relaxed_in": "r²SCAN+rVV10", "starting_structure": "a guess, made by putting other elements into another crystal's structure, and relaxing or resizing it with learned potentials"}, "ground_state": {"method": "r²SCAN+rVV10", "program": "dft", "energy_above_hull_meV_per_atom": 0, "magnetic_order": "none"}, "notes_on_the_results": {"notes": ["The bands have a gap of 3.21 eV, against a gap of 3.17 eV without spin–orbit coupling.", "Within 0.3 eV of their bottom, the conduction bands have minima at Γ (one valley).", "The sums count the calculated bands' states within 1.2 eV of the band edges, with BoltzTraP2's limit on the Fermi function's argument (fd._FD_XMAX) set to 60. For the second set, our script finds the mean squared velocity at each energy in bins of 0.005 meV, on up to eight randomly shifted k-meshes.", "BoltzTraP2 interpolated the bands from 690 k-points that symmetry leaves distinct, and misses further points near the edges by about 1 meV. The crystal's lattice planes lie up to 8.2 Å apart, so each k-point near a band edge was put on a line of 16 across the zone, at right angles to those planes. As a check, the sums were repeated with lines of half as many, and with a Fourier series that is smoother from one line to the next, each time with other random shifts. That changes the given tables of Seebeck coefficients and conductivities by 1% or less, with a coefficient's size taken as at least 86 μV/K and at most 500.", "The remaining notes are on the crystal's structure and ground state.", "Learned potentials relaxed some other structures of this formula and put them higher, and DFT didn't calculate them, so one may still be lower."]}, "run_times": {"this_property": ["r²SCAN single point (15 atoms, 60 k-points): 12 s on 4 vCPUs (AMD EPYC).", "r²SCAN single point (15 atoms, 224 k-points): 12 s on 16 vCPUs (AMD EPYC).", "r²SCAN single point with band energies (15 atoms, 60 k-points, bands at 192 k-points): 10 s on 16 vCPUs (AMD EPYC).", "r²SCAN single point with band energies (15 atoms, 60 k-points, bands at 7 k-points): 11 s on 4 vCPUs (AMD EPYC).", "r²SCAN+SOC single point with band energies, 2 runs (15 atoms, 60 k-points): 27 s (bands at 105 k-points) and 28 s (bands at 114 k-points) on 16 vCPUs (AMD EPYC).", "r²SCAN+SOC single point with band energies, 3 runs (15 atoms, 60 k-points): from 45 s (bands at 168 k-points) to 3.4 min (bands at 169 k-points) on 16 vCPUs (Intel Xeon), summing to 5.5 min.", "BoltzTraP2, band interpolation and Boltzmann transport, 3 runs (15 atoms, 21 bands): from 21 s (346 irreducible k-points) to 38 s (690 irreducible k-points) on 4 vCPUs (AMD EPYC), summing to 90 s.", "BoltzTraP2, band interpolation and search for valleys (15 atoms, 21 bands, 191 irreducible k-points): 2 s on 4 vCPUs (AMD EPYC).", "Together these used 1.9 vCPU-hours."]}}